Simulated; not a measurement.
{"material": "A free film of tetragonal (P4₂/nmc) HfO2 with (112) faces, 10 layers of cations thick, at its crystal's own lattice, bare", "series": ["A free film of tetragonal (P4₂/nmc) HfO2 with (112) faces, at its crystal's own lattice, bare. What changes is the thickness.", "A free film of HfO2 with faces that come from the fluorite cube's {110}, 10 layers of cations thick, at its crystal's own lattice, bare. What changes is the phase and its face.", "A free film of a compound in the phase tetragonal (P4₂/nmc) with (112) faces, 10 layers of cations thick, at its crystal's own lattice, bare. What changes is the compound."], "method": "Plane-wave PAW DFT in VASP 6.6.1, with static nuclei and a 600 eV cutoff, on a neutral periodic film of Hf20O40 with 14 Å of vacuum and a dipole correction. It was cut from the crystal's r²SCAN+rVV10 structure (indexed on a cell of 3.565, 3.565 and 5.157 Å at 90.0°, 90.0° and 90.0°), with a face of 5.042 × 7.212 Å at 90.0°. Energies are on a 2×1 k-mesh that is shifted off Γ. Levels are on a 2×2 one with Γ, which can miss a band's edge, and so are HSE06's energies, as differences from r²SCAN+rVV10's. One-shot HSE06 is HSE06's energy and levels on r²SCAN+rVV10's orbitals, without self-consistency. There is no vibrational energy, substrate or electrode. The learned potential PET-MAD, with an electrostatic term of ours, relaxed 226 arrangements of a face on 1 cut between the layers of cations, with the inside held, and then 20 whole films. It also relaxed 24 starts made from the forms that like films take at another thickness or strain, in a smaller cell or in a like compound. This film comes from such a start. With steps from PET-MAD, r²SCAN+rVV10 relaxed 7 structures, and this is the lowest that keeps the phase. The others ended -1.28, -1.28, -1.28, -1.29, -1.29 and -1.29 eV from it. No larger cell was searched, and no other phase unless this film or a like one fell into it. Every atom was free, with no symmetry. The other functionals' values are single points on that structure and on its crystal's. By our own marks, a film keeps its phase if at most a twentieth of its middle layers' bonds break, as few are new, and as vectors they lie within 0.3 Å of the crystal's on average, and keep 40% of the differences between their lengths. A bond that moves by over 1.2 Å counts as broken.", "known_errors": ["r²SCAN+rVV10's bare surface energies, as means over Wulff shapes, against 17 measured on oxides, nearly all by calorimetry on powders: 28% off on average (our mark is 25%), and 7 are too large in size; the changes between them are 79% off (mark 50%), and 37 of 49 go the right way. This missed our marks. The measurements disagree too: monoclinic ZrO2 has 3.45 J/m² by its heat of solution (Radha et al., 2009), and 1.93 by that of adsorbing water (Drazin and Castro, 2015).", "r²SCAN+rVV10's shifts of the outer atoms, against 18 from diffraction on TiO2, Al2O3, MgO and ZnO: 64% off on average (our mark is 40%), and 12 are too large in size; 16 of 18 have the right sign. This missed our marks.", "The crystals' ionisation energies in HSE06, one-shot or self-consistent, against 9 from photoemission on oxides and GaN: 7% off on average (our mark is 10%), and 3 are too large in size; the changes between them are 71% off (mark 50%), and 24 of 27 go the right way. This missed our marks.", "A search with twice the effort, from another seed, found a lower form, by over 0.02 J/m², in 0 of 40 bare films that keep their phase. The largest gain was 0.00 J/m², or 0% of their mean surface energy.", "The records give the forms so found, but a film with no such start may have missed as much.", "In PBEsol, Quantum ESPRESSO's energies for each area differ from VASP's by 1.1% on average, in 82 of our bare films.", "On average over the 348 of our bare HfO2 films that had both, one-shot HSE06 differs from self-consistent HSE06 by 0.3% in the energy for each area, +0.05 eV (+0.6%) in the ionisation energy and +0.13 eV (+2.5%) in the gap.", "Another code, our DFT code, with its own PAW files, puts the polar, antipolar and tetragonal crystals' r²SCAN+rVV10 energies over the monoclinic's within 2.1 meV per cation of VASP's, and within 3.5%."], "doubts": ["Some of these results are doubtful; see the notes after them."], "thickness_at_the_crystal's_density_nm": 1.8, "r²SCAN+rVV10_phase": "Of the 96 bonds that its middle has as cut, it has broken 4, and it has made 0 new. As vectors they lie 0.15 Å from the crystal's, and have 114% of the differences between their lengths. The coordination there is 6.5. So it keeps its phase. It is only metastable, as another film that was found lies 1.29 eV a cell (64 meV per cation) lower in r²SCAN+rVV10, at the same lattice. Of the 96 bonds that that one's middle has as cut, it has broken 12, and it has made 0 new. As vectors they lie 0.56 Å from the crystal's, and have 117% of the differences between their lengths. The coordination there is 6.8. So it has left its phase, as it was cut. Of the compound's crystals that we calculated, each turned and strained to fit, the nearest to its middle is polar orthorhombic (Pca2₁), with the atoms a root-mean-square 0.04 Å off, and the next is rhombohedral (R3), at 0.30 Å.", "energies": {"about": "The film's energy over that of its crystal, for the area of its two faces, so it's their mean.", "surface_energy_J_per_m2": {"r²SCAN+rVV10": 2.001, "r²SCAN": 1.713, "PBEsol": 1.622, "LDA": 1.898, "one-shot HSE06": 1.546, "spread_as_percent_of_the_main_value": 23}, "the_compound's_usual_phase": "monoclinic (P2₁/c)", "the_film's_energy_over_that_phase's_crystal_meV_per_cation": {"r²SCAN+rVV10": 581.8, "r²SCAN": 536.4, "PBEsol": 502.9, "LDA": 545.4, "one-shot HSE06": 506.3}, "its_own_crystal's_part_of_that_meV_per_cation": {"r²SCAN+rVV10": 127.8, "r²SCAN": 147.5, "PBEsol": 134.8, "LDA": 114.6, "one-shot HSE06": 155.5}}, "r²SCAN+rVV10_stress": {"about": "The film's stress beyond its crystal's, as the mean of its two faces. It's positive where a face would shrink, and x is along the cell's first axis.", "surface_stress_N_per_m": {"xx": -3.36, "yy": 3.41, "xy": 1.31}}, "levels_eV": {"the_top's_vacuum_over_the_bottom's": {"r²SCAN+rVV10": 0.0, "r²SCAN": 0.0, "PBEsol": 0.0, "LDA": 0.0}, "about_the_edges": "Against the vacuum beside each face. The film's own edges are its last filled and first empty levels, wherever in the film they lie. The crystal's edges are those of the bulk, placed by the mean potential at the middle layers' cations, so they leave out surface states and confinement.", "the_film's_own_edges": {"r²SCAN+rVV10": {"top": {"ionisation_energy": 6.64, "electron_affinity": 2.28}, "bottom": {"ionisation_energy": 6.64, "electron_affinity": 2.28}, "gap": 4.35}, "one-shot HSE06": {"top": {"ionisation_energy": 7.39, "electron_affinity": 1.79}, "bottom": {"ionisation_energy": 7.39, "electron_affinity": 1.79}, "gap": 5.6}}, "the_crystal's_edges": {"r²SCAN+rVV10": {"top": {"ionisation_energy": 7.32, "electron_affinity": 2.15}, "bottom": {"ionisation_energy": 7.32, "electron_affinity": 2.14}, "gap": 5.17}, "one-shot HSE06": {"top": {"ionisation_energy": 8.03, "electron_affinity": 1.69}, "bottom": {"ionisation_energy": 8.03, "electron_affinity": 1.68}, "gap": 6.35}}}, "r²SCAN+rVV10_structure": {"about": "Coordinations are Hoppe's effective ones, with their weighted bond lengths. An anion's charge is Bader's, with its hydrogens'. A face's anions are those down to 1.2 Å under its outer layer of cations.", "space_group_within_0.05_A": "P-1", "its_cut_leaves_two_like_faces": true, "the_crystal": {"coordination": 6.8, "bond_A": 2.143, "bader_charge_e": 2.67, "anions": ["8 O on 4 cations at 2.21 Å, -1.34 e"]}, "layers_of_cations_from_the_top": {"coordination": [5.2, 5.9, 6.6, 6.4, 6.6, 6.6, 6.4, 6.6, 5.9, 5.2], "bond_A": [2.066, 2.087, 2.126, 2.126, 2.136, 2.135, 2.126, 2.126, 2.087, 2.066], "bader_charge_e": [2.59, 2.63, 2.67, 2.67, 2.67, 2.67, 2.67, 2.67, 2.63, 2.59]}, "spacings_between_them_A": [1.477, 2.064, 1.746, 1.832, 1.794, 1.833, 1.746, 2.064, 1.476], "their_changes_from_the_crystal's_percent": [-18.1, 14.5, -3.1, 1.7, -0.5, 1.7, -3.2, 14.5, -18.1], "each_face's_anions_and_any_foreign_ones_inside": {"top": ["2 O on 2 cations at 2.01 Å, -1.26 e", "2 O on 3 cations at 2.10 Å, -1.31 e"], "bottom": ["2 O on 2 cations at 2.01 Å, -1.26 e", "2 O on 3 cations at 2.10 Å, -1.31 e"]}, "cell_A": [[5.042, 0.0, 0.0], [0.0, 7.212, 0.0], [0.0, 0.0, 31.6]], "fractional_positions": {"O": "0.1007 0.0975 0.7790; 0.6148 0.6972 0.7702; 0.0982 0.5775 0.7538; 0.6532 0.0865 0.7507; 0.6165 0.3818 0.7125; 0.1962 0.8791 0.7063; 0.1215 0.2739 0.6998; 0.7041 0.8301 0.6935; 0.2460 0.5937 0.6546; 0.6996 0.1450 0.6474; 0.2151 0.0628 0.6352; 0.7677 0.5674 0.6342; 0.7418 0.8629 0.5931; 0.2624 0.3590 0.5903; 0.2375 0.7961 0.5828; 0.7611 0.3055 0.5789; 0.2443 0.0976 0.5345; 0.7509 0.6036 0.5344; 0.7446 0.0482 0.5232; 0.2515 0.5531 0.5223; 0.2491 0.8429 0.4777; 0.7555 0.3482 0.4767; 0.7496 0.7924 0.4656; 0.2557 0.2987 0.4655; 0.7387 0.0906 0.4211; 0.2626 0.6003 0.4172; 0.2375 0.0371 0.4098; 0.7582 0.5334 0.4068; 0.7317 0.8287 0.3658; 0.2843 0.3334 0.3648; 0.7997 0.2511 0.3526; 0.2533 0.8025 0.3454; 0.7950 0.5661 0.3064; 0.3775 0.1222 0.3002; 0.3029 0.5171 0.2937; 0.8824 0.0143 0.2875; 0.8458 0.3097 0.2493; 0.4007 0.8186 0.2462; 0.8840 0.6992 0.2298; 0.3983 0.2986 0.2210", "Hf": "0.9099 0.8658 0.7541; 0.9252 0.3144 0.7533; 0.4267 0.6257 0.7174; 0.4562 0.1052 0.6965; 0.9951 0.8151 0.6449; 0.9966 0.3403 0.6384; 0.4982 0.0857 0.5869; 0.5084 0.5863 0.5859; 0.0020 0.8272 0.5295; 0.0050 0.3286 0.5273; 0.4949 0.0677 0.4727; 0.4978 0.5692 0.4705; 0.9912 0.8099 0.4141; 0.0015 0.3104 0.4132; 0.5029 0.0559 0.3616; 0.5043 0.5810 0.3551; 0.0430 0.2910 0.3035; 0.0724 0.7705 0.2826; 0.5739 0.0817 0.2467; 0.5891 0.5304 0.2459"}}, "notes_on_the_results": {"doubts": ["Any faces with which it leaves its phase are passed over, so its faces needn't be those that it has at other thicknesses.", "No barrier towards the lower film was calculated, so this one may only rest on a shoulder on the way there."]}, "run_times": ["a crystal's r²SCAN+rVV10 relaxation in VASP, with steps from PET-MAD, 6 runs (12 atoms): 264 to 519 s each on 8 vCPUs (AMD EPYC).", "a search of the faces with the learned potential PET-MAD, 2 runs (60 atoms): 260 to 270 s each on 16 vCPUs (Intel Xeon).", "a film's r²SCAN+rVV10 relaxation in VASP, with steps from PET-MAD, 13 runs (60 atoms): 520 to 2,241 s each on 16 vCPUs (AMD EPYC, Intel Xeon).", "relaxations with the learned potential PET-MAD, 3 runs (60 atoms): 110 to 188 s each on 8 vCPUs (AMD EPYC, Intel Xeon).", "a film's single points in VASP, in r²SCAN+rVV10, r²SCAN, PBEsol and the LDA, with Bader's charges by critic2 (60 atoms): 723 s on 16 vCPUs (AMD EPYC).", "a film's one-shot HSE06 single point in VASP, after one in r²SCAN+rVV10 (60 atoms): 1,096 s on 16 vCPUs (AMD EPYC).", "a crystal's single points in VASP, in r²SCAN+rVV10, r²SCAN, PBEsol and the LDA, with Bader's charges by critic2, 2 runs (12 atoms): 172 to 288 s each on 8 vCPUs (AMD EPYC, Intel Xeon).", "a crystal's one-shot HSE06 single point in VASP, after one in r²SCAN+rVV10, 3 runs (12 atoms): 135 to 157 s each on 8 vCPUs (AMD EPYC).", "a crystal's r²SCAN+rVV10 relaxation in VASP, with steps from PET-MAD, 3 runs (12 to 24 atoms): 415 to 482 s each on 16 vCPUs (AMD EPYC).", "a crystal's single points in VASP, in r²SCAN+rVV10, r²SCAN, PBEsol and the LDA, with Bader's charges by critic2 (12 atoms): 176 s on 16 vCPUs (AMD EPYC)."]}